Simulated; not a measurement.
{"material": "LaTe on InAlAs₂(001)", "family": "metallic compounds on III–V and II–VI semiconductors", "design": {"semiconductor": "InAlAs2", "face": "(001)", "contact": "LaTe"}, "name": "LaTe on InAlAs₂(001)", "semiconductor": "InAlAs2", "semiconductor_face": "(001)", "contact": "LaTe", "contact_structure": "relaxed from COD 4344351", "contact_space_group": "Fm-3m", "spin": "none, so any magnetic order is left out", "terminating_element": null, "segregated_element": null, "method": "Periodic cells of alternating semiconductor and contact, each with two interfaces and its own orientation of the contact, which takes the strain. The learned potential PET-MAD chose each cell's endings and arrangement. Our DFT code then relaxed all but the semiconductor's middle in r²SCAN (PAW, 480 eV). A barrier joins r²SCAN's Fermi level to the bulk's HSE06 band edges through the electrostatic potential in that middle, with spin–orbit coupling in the valence edge. It and the interface energy are means of the cell's two interfaces. The interface energy is against the bulk semiconductor and the strained contact, whose strain energy is the learned potential's, at the chemical potentials given, which are in the middle of any range that is left free, and against the pure element for any added atoms. That with no reservoir has each cell at the potentials that favour it least, of those that the two crystals allow with the difference between the two mixed elements held as given. A relaxation has settled once its forces are under 0.12 eV/Å and the next step promises under 0.03 eV, or once they are under 0.35 eV/Å and two steps have gained under 0.03 eV.", "check_against_measurements": {"summary": "This method failed its comparison with measurements on such contacts. Against 47 published barriers of cleanly laid contacts on III–V crystals, nearly all pure metals and two on an antimony-covered face, it was 0.30 eV off (root mean square), and 0.19 eV too low on average. The difference between two contacts on one crystal was 0.22 eV off, which is worse than the 0.17 eV of predicting none, though the difference between two semiconductors under one metal did beat that. These compounds, the ordered alloys and interface energies are unchecked. So these values are this method's, and aren't known to be a real contact's.", "properties": {}}, "notes": ["with one cell, the barrier is that of the arrangement found, and another search could give a different one", "arsenic's chemical potential is against its layers as r²SCAN relaxed them, which lie much further apart than in grey arsenic", "every interface is clean and at 0 K; the search lets the outer 3 to 4 Å of each crystal mix, which for a reactive metal can take up most or all of the contact, as that may be only 11 Å thick", "the search is short and can miss the lowest arrangement, and the barriers have no image lowering or band bending", "the k-mesh is shifted to leave out the zone's centre, so states at a band's very edge aren't sampled; a negative barrier means that the Fermi level lies in the band, and its size is rough", "VASP supplied the band edges' small steps from the k-mesh to the true extrema, and the spin–orbit shift", "the two mixed elements' chemical potentials differ as the energies of formation of InAs and AlAs do, or as nearly as the contact allows", "InAlAs₂ is an ordered crystal, which stands for the alloy with equal parts"], "caution": "Some of these results are doubtful; see the notes after them.", "electron_barrier_eV": 0.08, "hole_barrier_eV": 1.28, "hse06_band_gap_eV": 1.36, "interface_energy_J_per_m2": 0.44, "interface_energy_with_no_reservoir_J_per_m2": 0.68, "values_are": "means over the cells", "cells_without_a_result": 0, "barrier_standard_error_eV": 0.14, "barrier_standard_error_is": "from the 0.14 eV by which such a contact's cells usually scatter", "chemical_potentials_against_the_elements_eV": {"In": -0.37, "Al": -0.85, "As": -0.37, "La": -1.84, "Te": -1.84}, "cells": [{"contact_face": "(100)", "contact_strains_percent": [1.2, 1.2], "area_angstrom2": 86.3, "formula": "Al21As41In18La21Te20", "electron_barrier_eV": 0.08, "hole_barrier_eV": 1.28, "interface_energy_J_per_m2": 0.44, "depth_of_the_deepest_atom_whose_bonding_differs_from_the_bulks_angstrom": 5.8, "k_mesh": [4, 4, 1], "largest_force_eV_per_angstrom": 0.151, "relaxation_settled": true, "thickest_mixed_layer_angstrom": 0.0, "contact_atoms": 41, "contact_atoms_over_3.6_angstrom_from_the_semiconductors": 30, "structure_from_the_learned_potential": {"lattice_angstrom": [[4.156, 8.311, 0.0], [-8.311, 4.156, 0.0], [2.52, -0.825, 40.523]], "species": ["Te", "Te", "Te", "Te", "La", "La", "La", "La", "In", "As", "As", "As", "As", "As", "In", "In", "Al", "Al", "Al", "Al", "Al", "Al", "As", "As", "As", "As", "As", "In", "In", "In", "In", "In", "As", "As", "As", "As", "As", "Al", "Al", "Al", "Al", "Al", "As", "As", "As", "As", "As", "In", "In", "In", "In", "In", "As", "As", "As", "As", "As", "Al", "Al", "Al", "Al", "Al", "As", "As", "As", "As", "As", "In", "In", "In", "In", "In", "As", "As", "As", "As", "As", "Al", "Al", "Al", "Al", "Al", "As", "As", "As", "As", "As", "As", "La", "La", "La", "La", "La", "Te", "Te", "Te", "Te", "La", "La", "La", "La", "Te", "Te", "Te", "Te", "La", "La", "La", "La", "Te", "Te", "Te", "Te", "La", "La", "La", "La", "Te", "Te", "Te", "Te"], "cartesian_positions_angstrom": [[-3.581, 3.894, -12.29], [0.623, 1.844, -12.455], [-1.402, 8.022, -12.254], [2.573, 6.026, -12.358], [-0.428, 4.891, -11.55], [-4.539, 7.008, -11.766], [-2.494, 0.848, -11.596], [-6.736, 2.831, -11.494], [-1.445, 2.751, -9.196], [-4.146, 5.798, -8.871], [-0.218, 0.274, -9.468], [-3.794, 8.965, -9.67], [-0.068, 6.273, -8.802], [-4.359, 1.972, -8.818], [-6.739, 6.697, -9.218], [2.537, 6.281, -8.866], [-4.162, 3.959, -7.318], [-4.11, 7.777, -7.421], [0.04, -0.408, -7.096], [-0.02, 4.26, -7.317], [0.005, 8.278, -7.375], [-2.569, 10.133, -7.904], [-6.177, 4.185, -5.879], [-6.171, 8.294, -6.025], [2.056, 8.304, -5.924], [-2.091, 4.158, -5.932], [-2.078, 8.306, -6.0], [-2.078, 10.389, -4.298], [-6.233, 6.233, -4.298], [2.078, 6.233, -4.298], [-2.078, 2.078, -4.298], [-2.078, 6.233, -4.298], [-4.156, 2.078, -2.695], [-4.156, 6.233, -2.695], [-4.156, 10.389, -2.695], [0.0, 2.078, -2.695], [0.0, 6.233, -2.695], [-4.156, 4.156, -1.348], [-4.156, 8.311, -1.348], [0.0, 0.0, -1.348], [0.0, 4.156, -1.348], [0.0, 8.311, -1.348], [-6.233, 4.156, 0.0], [-6.233, 8.311, 0.0], [2.078, 8.311, 0.0], [-2.078, 4.156, 0.0], [-2.078, 8.311, 0.0], [-2.078, 10.389, 1.603], [-6.233, 6.233, 1.603], [2.078, 6.233, 1.603], [-2.078, 2.078, 1.603], [-2.078, 6.233, 1.603], [-4.156, 2.078, 3.206], [-4.156, 6.233, 3.206], [-4.156, 10.389, 3.206], [0.0, 2.078, 3.206], [0.0, 6.233, 3.206], [-4.156, 4.156, 4.554], [-4.156, 8.311, 4.554], [0.0, 0.0, 4.554], [0.0, 4.156, 4.554], [0.0, 8.311, 4.554], [-6.252, 4.159, 5.951], [-6.234, 8.305, 5.874], [2.096, 8.298, 5.952], [-2.066, 4.108, 5.884], [-2.09, 8.348, 5.884], [-2.081, 6.228, 7.387], [2.086, 6.17, 7.517], [-6.25, 6.286, 7.518], [-2.102, 10.376, 7.559], [-2.061, 2.081, 7.559], [-4.113, 6.142, 9.028], [-0.049, 6.298, 9.029], [-0.003, 10.375, 9.124], [-4.206, 10.197, 9.218], [0.044, 2.244, 9.22], [-4.161, 12.452, 10.244], [0.129, 8.294, 10.447], [-4.292, 4.145, 10.445], [-3.766, 7.998, 10.545], [-0.395, 4.441, 10.546], [2.181, 8.475, 11.83], [-6.347, 3.958, 11.828], [-1.773, 8.259, 12.002], [-2.388, 4.182, 12.001], [-5.336, 7.473, 12.439], [1.168, 4.958, 12.447], [0.131, 2.102, 12.686], [-4.298, 10.326, 12.684], [-0.013, 10.393, 13.287], [-2.061, 6.212, 14.296], [2.08, 4.133, 15.269], [0.88, 7.249, 15.45], [-5.012, 5.159, 15.415], [-1.089, 3.122, 15.502], [-3.054, 9.287, 15.496], [1.026, 7.265, 18.553], [-3.092, 9.332, 18.622], [-1.057, 3.064, 18.629], [-5.179, 5.125, 18.512], [-2.075, 6.195, 18.698], [2.084, 4.119, 18.652], [0.008, 10.352, 18.744], [4.157, 8.273, 18.707], [2.117, 4.138, 21.974], [-2.12, 6.189, 21.982], [4.134, 8.263, 22.007], [0.024, 10.383, 22.041], [-1.005, 3.093, 21.859], [-5.222, 5.165, 21.767], [1.014, 7.233, 21.845], [-3.091, 9.323, 21.839], [-5.167, 5.188, 24.95], [-1.052, 3.097, 25.056], [-3.132, 9.337, 25.014], [1.071, 7.265, 25.063], [4.178, 8.311, 25.3], [-0.011, 10.356, 25.345], [2.065, 4.135, 25.271], [-2.041, 6.231, 25.26]]}, "structure_relaxed_in_r2scan": {"lattice_angstrom": [[4.156, 8.311, 0.0], [-8.311, 4.156, 0.0], [2.349, -0.827, 40.605]], "species": ["Te", "Te", "Te", "Te", "La", "La", "La", "La", "In", "As", "As", "As", "As", "As", "In", "In", "Al", "Al", "Al", "Al", "Al", "Al", "As", "As", "As", "As", "As", "In", "In", "In", "In", "In", "As", "As", "As", "As", "As", "Al", "Al", "Al", "Al", "Al", "As", "As", "As", "As", "As", "In", "In", "In", "In", "In", "As", "As", "As", "As", "As", "Al", "Al", "Al", "Al", "Al", "As", "As", "As", "As", "As", "In", "In", "In", "In", "In", "As", "As", "As", "As", "As", "Al", "Al", "Al", "Al", "Al", "As", "As", "As", "As", "As", "As", "La", "La", "La", "La", "La", "Te", "Te", "Te", "Te", "La", "La", "La", "La", "Te", "Te", "Te", "Te", "La", "La", "La", "La", "Te", "Te", "Te", "Te", "La", "La", "La", "La", "Te", "Te", "Te", "Te"], "cartesian_positions_angstrom": [[-3.445, 3.905, -12.321], [0.894, 1.724, -12.548], [-1.206, 8.054, -12.278], [2.776, 6.037, -12.438], [-0.257, 4.828, -11.722], [-4.366, 7.014, -11.831], [-2.212, 0.922, -11.768], [-6.528, 2.795, -11.309], [-1.439, 2.775, -9.184], [-4.293, 5.785, -8.901], [-0.171, 0.303, -9.449], [-3.857, 8.953, -9.58], [-0.091, 6.201, -8.792], [-4.424, 1.967, -8.798], [-6.776, 6.933, -9.431], [2.447, 6.391, -9.304], [-4.187, 3.955, -7.339], [-4.181, 7.726, -7.407], [0.042, -0.382, -7.102], [-0.032, 4.186, -7.288], [-0.016, 8.239, -7.408], [-2.624, 10.101, -7.834], [-6.191, 4.187, -5.862], [-6.196, 8.287, -5.973], [2.036, 8.299, -5.93], [-2.118, 4.171, -5.908], [-2.102, 8.276, -5.995], [-2.078, 10.389, -4.298], [-6.233, 6.233, -4.298], [2.078, 6.233, -4.298], [-2.078, 2.078, -4.298], [-2.078, 6.233, -4.298], [-4.156, 2.078, -2.695], [-4.156, 6.233, -2.695], [-4.156, 10.389, -2.695], [0.0, 2.078, -2.695], [0.0, 6.233, -2.695], [-4.156, 4.156, -1.348], [-4.156, 8.311, -1.348], [0.0, 0.0, -1.348], [0.0, 4.156, -1.348], [0.0, 8.311, -1.348], [-6.233, 4.156, 0.0], [-6.233, 8.311, 0.0], [2.078, 8.311, 0.0], [-2.078, 4.156, 0.0], [-2.078, 8.311, 0.0], [-2.078, 10.389, 1.603], [-6.233, 6.233, 1.603], [2.078, 6.233, 1.603], [-2.078, 2.078, 1.603], [-2.078, 6.233, 1.603], [-4.156, 2.078, 3.206], [-4.156, 6.233, 3.206], [-4.156, 10.389, 3.206], [0.0, 2.078, 3.206], [0.0, 6.233, 3.206], [-4.156, 4.156, 4.554], [-4.156, 8.311, 4.554], [0.0, 0.0, 4.554], [0.0, 4.156, 4.554], [0.0, 8.311, 4.554], [-6.249, 4.167, 5.947], [-6.234, 8.31, 5.869], [2.092, 8.299, 5.947], [-2.067, 4.122, 5.88], [-2.091, 8.347, 5.88], [-2.085, 6.234, 7.404], [2.082, 6.17, 7.52], [-6.242, 6.295, 7.522], [-2.095, 10.378, 7.548], [-2.069, 2.089, 7.546], [-4.118, 6.163, 9.043], [-0.046, 6.312, 9.03], [-0.005, 10.392, 9.101], [-4.193, 10.22, 9.191], [0.029, 2.242, 9.186], [-4.164, 12.464, 10.242], [0.125, 8.322, 10.457], [-4.3, 4.148, 10.461], [-3.759, 8.04, 10.546], [-0.407, 4.432, 10.526], [2.18, 8.501, 11.812], [-6.357, 3.972, 11.822], [-1.773, 8.307, 11.997], [-2.386, 4.159, 11.986], [-5.322, 7.55, 12.432], [1.126, 4.944, 12.423], [0.127, 2.108, 12.725], [-4.322, 10.383, 12.759], [-0.019, 10.407, 13.475], [-1.997, 6.2, 14.307], [2.097, 4.123, 15.311], [0.964, 7.268, 15.383], [-4.977, 5.138, 15.333], [-1.106, 3.109, 15.491], [-2.981, 9.288, 15.465], [1.065, 7.268, 18.579], [-3.075, 9.337, 18.65], [-1.036, 3.062, 18.686], [-5.15, 5.11, 18.516], [-2.046, 6.201, 18.611], [2.106, 4.114, 18.598], [0.027, 10.344, 18.64], [4.181, 8.274, 18.632], [2.053, 4.1, 21.91], [-2.038, 6.142, 21.918], [4.206, 8.311, 21.928], [0.043, 10.389, 21.937], [-1.019, 3.064, 21.873], [-5.162, 5.171, 21.736], [1.071, 7.248, 21.85], [-3.095, 9.303, 21.826], [-5.138, 5.15, 24.927], [-1.054, 3.097, 25.063], [-3.111, 9.348, 24.985], [1.077, 7.251, 25.086], [4.182, 8.304, 25.288], [0.008, 10.338, 25.28], [2.092, 4.115, 25.287], [-2.042, 6.233, 25.261]]}}], "notes_on_the_results": {"notes": ["at electron barriers under 0.08 eV the Fermi level is inside r²SCAN's own conduction band, whose electrons may hold the barrier up", "the search could add or remove atoms at the chemical potentials given, as if from a reservoir, and the interface energy includes what that gained; had the two crystals been their only source, with pure elements left over or the alloy's proportions shifted, the same cells would give 0.68 J/m², or less if those elements reacted in turn", "along (001) this ordered alloy is a stack of pure planes, and the search tried only three of each face's four endings, so which parent compound's layer meets the contact, and a surplus of up to a plane, may come from that limit or from only a slight preference"]}, "run_times": ["structure search with the learned potential PET-MAD (121 atoms): 453 s on 16 vCPUs (AMD EPYC).", "r²SCAN relaxation in our DFT code (121 atoms): 392 s on 16 vCPUs (AMD EPYC).", "r²SCAN single point in our DFT code (121 atoms): 324 s on 60 vCPUs (AMD EPYC)."]}